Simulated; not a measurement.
{"material": "amorphous Ta₇₃Y₂₇ oxide", "family": "amorphous high-κ oxides", "design": {"base": "Ta", "second": "Y", "second_percent": 27, "third": null, "third_percent": 0, "fourth": null, "fourth_percent": 0, "nitrogen": 0}, "nominal_atomic_percent": {"O": 69.04, "Ta": 22.6, "Y": 8.36}, "method": "One cell of this glass, which learned potentials quenched from the melt and DFT then relaxed. One cell's values scatter about the glass's. Springs kept the hot anions from pairing. So fast a quench leaves more disorder than a real glass has, and the composition may really crystallise or unmix. VASP then calculated the cells in r²SCAN+rVV10 at one k-point, without spin. A cell counts as relaxed if no force is over 0.15 eV/Å. A learned potential proposes how the ions follow a strain or a field, and directions in which it slides are pinned. That can leave one cell's modulus a fifth too high. The moduli are Voigt's averages, an upper bound. Neighbours are counted within 1.32 times the cation's usual distance to its three nearest anions, and their means are over the cations. The mean bond length averages each kind of bond's median. The formation energy is from the elements' crystals and molecules, whose runs had their own cutoff and k-meshes, with no correction. The electrons' responses are plain r²SCAN's. The spectrum is of independent electrons on a finer mesh, with the empty bands raised by HSE06's shift. Tauc's line is fitted where α is 30,000 to 200,000 per cm, and no gap is given where it ends well below the cells' lowest transitions. The index is at 633 nm, from ε∞ in a finite field, with that spectrum's dispersion.", "check_against_measurements": {"summary": "Against measurements on dense films and bulk glasses of oxides and oxynitrides, this method's mean error, and its root-mean-square error in a change, were: density 1% low and 5% (45 cases); Young's modulus 18% low and 21% (29 cases); index 1% high and 3% (34 cases); dielectric constant κ 3% low and 37% (76 cases); Tauc gap 13% low and 23% (31 cases, and 1 with no value). Over amorphous materials of all sorts, they were 1% high and 2% for 50 bond lengths, and 1% high and 13% for 53 coordination numbers. No formation energy or thermal conductivity was compared.", "properties": {"density": {"bar": "met", "least_change_taken_as_resolved": "12%"}, "Young's modulus": {"bar": "missed, with an error in a change of 21% (23% among films), against a bar of 11% and 64% for predicting no change", "least_change_taken_as_resolved": "26%"}, "refractive index": {"bar": "missed, with an error in a change of 4.1% among films, against a bar of 3.5% and 19% for predicting no change", "least_change_taken_as_resolved": "7%"}, "dielectric constant κ": {"bar": "missed, with an error in a change of 37% (45% among films), against a bar of 15% and 90% for predicting no change", "least_change_taken_as_resolved": "57%"}, "Tauc gap": {"bar": "missed, with an error in a change of 23%, against a bar of 9% and 39% for predicting no change", "least_change_taken_as_resolved": "26%"}, "mean bond length": {"bar": "missed, with an error in a change of 2.7% among films, against a bar of 2% and 22% for predicting no change", "least_change_taken_as_resolved": "4%"}, "mean coordination number": {"bar": "missed, with an error in a change of 13% (15% among films), against a bar of 10% and 69% for predicting no change", "least_change_taken_as_resolved": "17%"}}}, "atoms_in_the_cell": {"O": 67, "Ta": 22, "Y": 8}, "density_g_per_cm3": 7.098, "youngs_modulus_gpa": 78.387, "mean_coordination": 5.833, "mean_bond_length_angstrom": 2.067, "formation_energy_ev_per_atom": -3.236, "static_dielectric_constant": 16.522, "refractive_index": 2.04, "tauc_gap_ev": 4.9, "bulk_modulus_gpa": 70.523, "shear_modulus_gpa": 29.811, "electronic_dielectric_constant": 4.011, "hse06_gap_between_levels_at_gamma_ev": 4.86, "failures": [], "structure_from_the_learned_potential": {"cubic_cell_side_angstrom": 11.094, "positions_angstrom": {"O": [[5.157, 0.703, 10.105], [2.234, 3.382, 3.13], [1.591, 1.32, 1.773], [0.78, 6.971, 3.721], [11.063, 2.848, 9.879], [3.688, 6.322, 7.651], [10.155, 5.548, 10.051], [5.578, 4.509, 1.66], [9.969, 0.114, 1.536], [5.455, 4.074, 9.733], [10.912, 2.989, 1.267], [8.141, 9.406, 1.923], [7.304, 9.243, 10.661], [10.982, 0.635, 7.971], [0.923, 6.326, 0.919], [1.962, 2.853, 7.965], [6.916, 0.803, 7.855], [4.775, 4.133, 4.452], [0.005, 2.724, 5.96], [1.517, 7.534, 6.312], [6.8, 7.816, 6.566], [4.626, 2.089, 2.374], [2.666, 3.358, 10.991], [6.615, 7.111, 1.357], [1.794, 9.42, 1.542], [7.099, 10.145, 5.405], [8.661, 9.568, 8.228], [4.505, 8.909, 0.461], [3.572, 10.961, 3.273], [6.065, 11.037, 1.265], [8.402, 6.124, 7.73], [4.787, 6.922, 4.956], [5.079, 1.364, 5.685], [4.237, 3.734, 7.173], [9.078, 5.237, 1.501], [3.163, 5.653, 2.58], [0.078, 4.287, 3.801], [0.302, 0.649, 3.73], [8.727, 4.74, 5.1], [9.898, 8.095, 0.319], [5.707, 9.35, 3.138], [8.26, 0.42, 10.464], [5.641, 9.509, 8.812], [9.985, 8.975, 3.739], [0.089, 9.692, 6.407], [4.464, 9.457, 5.682], [1.999, 0.644, 10.228], [1.935, 7.996, 10.235], [2.662, 9.146, 8.116], [10.661, 10.193, 10.092], [6.943, 0.956, 3.767], [2.518, 5.145, 5.395], [9.558, 2.382, 3.632], [6.326, 5.271, 6.514], [7.504, 7.283, 4.2], [7.036, 6.161, 9.94], [9.812, 7.197, 5.759], [8.901, 0.946, 5.631], [1.447, 5.814, 9.068], [2.348, 1.262, 5.54], [9.425, 3.266, 7.657], [7.376, 2.814, 6.177], [0.026, 8.022, 8.567], [1.592, 9.464, 4.3], [3.538, 0.49, 7.821], [4.107, 6.117, 10.79], [8.167, 3.57, 10.427]], "Ta": [[8.082, 6.359, 5.869], [9.668, 4.183, 0.131], [0.341, 2.487, 3.057], [6.629, 10.988, 9.495], [10.454, 9.811, 8.237], [1.796, 10.676, 2.837], [5.919, 8.605, 5.026], [0.186, 7.059, 10.507], [0.069, 8.275, 5.019], [6.231, 8.933, 1.231], [6.925, 0.904, 5.974], [4.517, 5.424, 6.034], [5.398, 0.432, 2.86], [0.086, 2.444, 7.89], [9.224, 2.928, 5.518], [9.212, 10.14, 0.271], [2.048, 7.354, 8.071], [1.658, 5.312, 3.809], [5.762, 5.364, 11.037], [3.525, 1.945, 6.732], [4.184, 3.879, 2.767], [1.369, 2.099, 11.078]], "Y": [[9.103, 11.028, 3.575], [3.562, 10.243, 9.772], [7.246, 7.902, 8.688], [2.843, 7.446, 1.077], [2.512, 10.178, 6.199], [3.242, 4.458, 9.123], [8.808, 7.275, 2.368], [7.445, 4.206, 8.359]]}}, "structure_relaxed_by_dft": {"cubic_cell_side_angstrom": 11.048, "positions_angstrom": {"O": [[5.09, 0.743, 10.065], [2.222, 3.365, 3.131], [1.562, 1.307, 1.791], [0.781, 6.926, 3.666], [10.996, 2.849, 9.854], [3.693, 6.308, 7.636], [10.076, 5.507, 9.986], [5.611, 4.467, 1.675], [9.957, 0.106, 1.55], [5.453, 4.051, 9.712], [10.867, 2.978, 1.288], [8.107, 9.359, 1.917], [7.299, 9.207, 10.613], [10.983, 0.645, 7.931], [0.902, 6.256, 0.908], [1.969, 2.876, 7.941], [6.868, 0.776, 7.832], [4.761, 4.102, 4.441], [0.015, 2.709, 5.93], [1.495, 7.458, 6.275], [6.773, 7.808, 6.542], [4.583, 2.068, 2.329], [2.658, 3.374, 11.002], [6.58, 7.042, 1.292], [1.735, 9.34, 1.507], [7.132, 10.098, 5.336], [8.632, 9.569, 8.186], [4.476, 8.874, 0.464], [3.542, 10.89, 3.208], [6.055, 10.982, 1.223], [8.409, 6.122, 7.673], [4.757, 6.91, 4.938], [5.037, 1.365, 5.66], [4.267, 3.728, 7.177], [9.067, 5.24, 1.523], [3.152, 5.618, 2.564], [0.061, 4.255, 3.822], [0.296, 0.607, 3.763], [8.647, 4.718, 5.036], [9.853, 8.056, 0.293], [5.68, 9.307, 3.106], [8.229, 0.443, 10.442], [5.592, 9.473, 8.823], [9.983, 8.947, 3.678], [0.083, 9.651, 6.358], [4.461, 9.478, 5.654], [1.996, 0.657, 10.201], [1.95, 7.921, 10.172], [2.586, 9.136, 8.074], [10.648, 10.176, 10.051], [6.894, 0.977, 3.756], [2.503, 5.096, 5.419], [9.5, 2.353, 3.608], [6.31, 5.271, 6.494], [7.452, 7.277, 4.157], [7.04, 6.119, 9.847], [9.761, 7.158, 5.664], [8.865, 0.956, 5.624], [1.432, 5.771, 9.035], [2.334, 1.299, 5.483], [9.373, 3.265, 7.617], [7.325, 2.8, 6.161], [0.009, 7.977, 8.53], [1.632, 9.386, 4.277], [3.503, 0.507, 7.794], [4.126, 6.079, 10.775], [8.082, 3.569, 10.453]], "Ta": [[8.026, 6.331, 5.825], [9.622, 4.155, 0.156], [0.334, 2.448, 3.088], [6.579, 10.964, 9.498], [10.431, 9.781, 8.197], [1.755, 10.602, 2.806], [5.902, 8.585, 4.996], [0.178, 6.991, 10.435], [0.097, 8.231, 4.984], [6.213, 8.878, 1.22], [6.875, 0.902, 5.947], [4.491, 5.387, 6.0], [5.368, 0.423, 2.824], [0.09, 2.462, 7.863], [9.179, 2.923, 5.497], [9.194, 10.099, 0.269], [2.046, 7.313, 8.04], [1.653, 5.264, 3.813], [5.801, 5.35, 11.022], [3.492, 1.97, 6.715], [4.175, 3.861, 2.736], [1.354, 2.107, 0.009]], "Y": [[9.043, 10.969, 3.587], [3.534, 10.189, 9.741], [7.244, 7.887, 8.65], [2.824, 7.402, 1.082], [2.491, 10.178, 6.167], [3.276, 4.446, 9.135], [8.846, 7.266, 2.39], [7.407, 4.223, 8.343]]}}, "run_times": ["melt and quench on the learned potential PET-MAD-S 1.6 (with VASP's single points, to correct its pressure), 6 runs (97 to 103 atoms): 7,877 to 10,330 s each on 4 vCPUs (AMD EPYC).", "r²SCAN+rVV10 relaxation in VASP, 6 runs (97 to 103 atoms): 446 to 1,609 s each on 16 vCPUs (AMD EPYC, Intel Xeon).", "r²SCAN response to a field in VASP, 4 runs (97 to 103 atoms): 1,902 to 3,123 s each on 16 vCPUs (AMD EPYC).", "r²SCAN+rVV10 force constants in VASP, 4 runs (97 to 103 atoms): 515 to 903 s each on 16 vCPUs (AMD EPYC).", "r²SCAN+rVV10 elastic constants in VASP, 5 runs (97 to 103 atoms): 842 to 2,065 s each on 16 vCPUs (AMD EPYC, Intel Xeon).", "HSE06 levels in VASP, 4 runs (97 to 103 atoms): 240 to 441 s each on 16 vCPUs (AMD EPYC, Intel Xeon).", "r²SCAN optical spectrum in VASP, 4 runs (97 to 103 atoms): 572 to 1,312 s each on 16 vCPUs (AMD EPYC, Intel Xeon).", "r²SCAN+rVV10 elastic constants in VASP, with no result: 1,283 s on 16 vCPUs (AMD EPYC)."]}